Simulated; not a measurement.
{"formula": "MgAuSn", "space_group": "F-43m", "property": "Mössbauer parameters", "of": {"nucleus": "119Sn"}, "method": {"name": "r²SCAN", "program": "dft", "known_error": "In our tests its isomer shifts missed 27 measured ones by 0.12 mm/s on average, and its splittings were typically a quarter off, and too large for tin(II)."}, "notes": ["The parameters are for atoms at rest.", "The isomer shift is against CaSnO₃ or SnO₂, from the density at the nucleus by a straight line that is fitted to measured shifts. How well it ranks similar crystals hasn't been tested.", "The values leave out spin–orbit coupling."], "values": {"sites": {"Sn": {"isomer_shift_mm_per_s": 1.9, "quadrupole_splitting_mm_per_s": 0}}}, "structure": {"cell": {"a": 6.439}, "sites": [["Mg", "4a", 0, 0, 0], ["Au", "4c", 0.25, 0.25, 0.25], ["Sn", "4b", 0.5, 0.5, 0.5]], "relaxed_in": "r²SCAN", "starting_structure": "a measured one from the Crystallography Open Database"}, "ground_state": {"method": "r²SCAN", "program": "dft", "energy_above_hull_meV_per_atom": 0, "magnetic_order": "none"}, "notes_on_the_results": {"notes": ["By Löwdin's projections, Sn's valence shell holds 1.70 s and 3.46 p electrons. These counts move charge from anions to cations, so they compare only between sites with like neighbours, and to about 0.03 electron. In a few test crystals an s electron was worth about +3.6 mm/s of shift, and a p electron −0.4."]}, "run_times": {"this_property": ["r²SCAN single point with electric field gradients, 2 runs (3 atoms): 12 s (18×18×18 k-mesh) and 36 s (25×25×25 k-mesh) on 4 vCPUs (Intel Xeon).", "r²SCAN single point (3 atoms, 15×15×15 k-mesh): 12 s on 4 vCPUs (Intel Xeon).", "Together these used 4.0 vCPU-minutes."]}}